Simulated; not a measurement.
{"formula": "Nb0.25Cr0.75", "space_group": "Im-3m", "property": "random alloy", "of": {"alloy": "Nb1-xCrx", "x": 0.75}, "method": {"name": "r²SCAN on a special quasirandom cell of 60 atoms, at 0 K and without the entropy of mixing", "program": "The DFT code, and icet 4.0 for the arrangement", "known_error": "In our tests on six alloys of two metals, the mixing energy missed the measured or fitted one by 17 meV per atom on average, and by 48 in Cu–Au; but only one of those (Fe–V) had Cr, Fe or Co, and in other tests the formation energies of several compounds of these metals were 100 to 200 meV per atom off."}, "notes": ["The cell's spins were started in the antiferromagnetic order that was found for Cr. No other start was tried, so a lower state may exist, and a real alloy's spins may be disordered. The mixing energy is taken from each end member's own lowest state, which for Nb has no moments.", "In our tests on metals, r²SCAN made strong magnets' moments 14% too large on average, and gave moments to many that have no magnetic order, which can also shift a mixing energy.", "The distances are means over each shared site's 8 nearest atoms.", "r²SCAN puts the magnetic metals Cr, Fe and Co too low in energy beside many of their compounds, so one that has been made can seem unstable, most of all where that element is among its competing phases. In our tests, the formation energies of CoSb, Co₂P, Zr₂Co, HfCo₂, FeGe, FeSi and Cr₃Si lay about 0.1 to 0.2 eV per atom above measured ones, but those of Pt's alloys with Cr or Fe (CrPt₃, FePt, FePt₃ and Fe₃Pt) lay about as far below."], "structure": {"cell": {"a": 3.064}, "sites": [[{"Nb": 0.25, "Cr": 0.75}, "2a", 0, 0, 0]], "relaxed_in": "r²SCAN", "starting_structure": "one between the relaxed Nb and Cr, both begun in the structure of Nb, which is a measured one from the Crystallography Open Database"}, "values": {"mixing_energy_meV_per_atom": 163.3, "interaction_parameter_eV_per_shared_site": 0.871, "formation_energy_eV_per_atom": 0.163, "net_spin_moment_μB_per_atom": null, "mean_sizes_of_spin_moments_in_atomic_spheres_μB": {"Cr": 2.46, "Nb": 0.5}, "density_g_per_cm3": 7.18, "volume_Å3_per_atom": 14.38, "volume_above_vegards_law_percent": 1.7, "mean_nearest_neighbour_distances_Å": {"Nb–Nb": 2.71, "Nb–Cr": 2.68, "Cr–Cr": 2.63}}, "ground_state": {"method": "r²SCAN", "program": "dft", "energy_above_hull_meV_per_atom": 163}, "notes_on_the_results": {"notes": ["The mixing energy takes the end members on the cell's own k-points, and would be 163.4 meV per atom with them on their usual meshes. In our tests on small cells of metals, the k-points left errors of up to 4 meV per atom in the mixing energy.", "The cell's net moment of 0.07 μB per atom doesn't count as a value, since it depends on how this one arrangement shares the atoms between the two directions of spin.", "The structure is the supercell's average, in Nb's symmetry, and the atoms lie up to 0.12 Å from its sites. A learned potential took the relaxation's first steps, and DFT finished it.", "The formation energy is relative to antiferromagnetic bcc Cr and bcc Nb.", "Another structure of this formula, one from the Materials Project in space group Fm-3m, lies 5 meV per atom below the crystal, which counts as a tie, and its volume is about 2% smaller."]}, "run_times": {"this_property": ["r²SCAN single point, 24 runs: from 1 s (1 atom, 8×8×8 k-mesh, spin-polarised) to 25 s (2 atoms, 2,048 k-points, spin-polarised, light settings) on 4 vCPUs (AMD EPYC), summing to 2.5 min.", "r²SCAN single point (60 atoms, 120 k-points, spin-polarised): 19 min on 32 vCPUs (AMD EPYC).", "r²SCAN single point (2 atoms, 3,600 k-points, spin-polarised): 26 s on 16 vCPUs (AMD EPYC).", "r²SCAN relaxation, 6 runs: from 4 s (1 atom, 20×20×20 k-mesh, 4 steps) to 36 s (2 atoms, 8,788 k-points, spin-polarised, 5 steps) on 4 vCPUs (AMD EPYC), summing to 74 s.", "r²SCAN relaxation (60 atoms, 48 k-points, spin-polarised, 7 steps): 2.3 h on 16 vCPUs (Intel Xeon).", "r²SCAN single point with band energies, 4 runs: from 3 s (1 atom, 14×14×14 k-mesh, bands at 376 k-points) to 8 s (2 atoms, 8,788 k-points, bands at 819 k-points, spin-polarised) on 4 vCPUs, summing to 21 s.", "The learned potential PET-OMat, first guess at the structure, which DFT may not use (1 atom): 13 s on 4 vCPUs (Intel Xeon).", "The learned potential PET-OMat, relaxations of the shaken end members, with the choice of their supercell (60 atoms): 21 s on 4 vCPUs (Intel Xeon).", "icet and the learned potential PET-OMat, search for a special quasirandom structure, and its relaxation to start DFT from (60 atoms): 24 s on 4 vCPUs (Intel Xeon).", "Together these used 48 vCPU-hours.", "Its runs, timed or not, include those on its pure end members."]}}